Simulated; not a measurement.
{"formula": "C15H18BrNO4S", "space_group": "P2_1", "property": "effective masses", "method": {"name": "r²SCAN+rVV10 without spin–orbit coupling or phonons, as the bare bands' conductivity masses, averaged over each edge's carriers at 300 K", "program": "The DFT code and BoltzTraP2 26.3.1"}, "notes": ["A carrier's mass is the harmonic mean over directions.", "The distance to the next band is the least at one k-point, among the states within 0.1 eV of the edge.", "Values are capped at 50 mₑ. A heavier mass is only rough, and the interpolation's noise can make it far too light.", "Coordinates of k are in the reciprocal axes of the conventional cell.", "The remaining notes are on the crystal's structure and ground state.", "In a crystal of molecules, the gap in r²SCAN+rVV10 was typically 35 to 45% narrower than by G₀W₀ in our tests."], "structure": {"cell": {"a": 10.271, "b": 6.418, "c": 12.482, "beta": 104.1}, "sites": [["C", "2a", -0.0036, 0.0031, 0.3636], ["C", "2a", 0.0109, 0.6681, 0.7105], ["C", "2a", 0.0795, 0.3321, 0.3203], ["C", "2a", 0.0918, 1, 0.4637], ["C", "2a", 0.1096, 0.6651, 0.8214], ["C", "2a", 0.1748, 0.3327, 0.4205], ["C", "2a", 0.1816, 0.1648, 0.4919], ["C", "2a", 0.2079, 0.4508, 0.9976], ["C", "2a", 0.2897, 0.4167, 0.912], ["C", "2a", 0.2881, 0.19, 0.8741], ["C", "2a", 0.3153, 0.6451, 0.7598], ["C", "2a", 0.3465, 0.9827, 0.2325], ["C", "2a", 0.4351, 0.3487, 0.2571], ["C", "2a", 0.4846, 0.5789, 0.5934], ["C", "2a", 0.4661, 0.1198, 0.2835], ["H", "2a", 0.0742, 0.3758, 0.6589], ["H", "2a", 0.0964, 0.8698, 0.5198], ["H", "2a", 0.1289, 0.8232, 0.8535], ["H", "2a", 0.2037, 0.3114, 0.0463], ["H", "2a", 0.2419, 0.4644, 0.4424], ["H", "2a", 0.2489, 0.58, 0.0523], ["H", "2a", 0.2559, 0.1649, 0.5702], ["H", "2a", 0.2601, 0.0169, 0.7455], ["H", "2a", 0.2631, 0.0193, 0.2694], ["H", "2a", 0.3151, 0.0069, 0.1433], ["H", "2a", 0.3956, 0.4512, 0.9493], ["H", "2a", 0.3366, 0.3852, 0.2704], ["H", "2a", 0.3723, 0.8186, 0.2483], ["H", "2a", 0.399, 0.6775, 0.5567], ["H", "2a", 0.4321, 0.3791, 0.1704], ["H", "2a", 0.4569, 0.4152, 0.579], ["H", "2a", 0.4339, 0.1116, 0.4463], ["H", "2a", 0.4906, 0.9511, 0.6918], ["O", "2a", 0.2549, 0.1676, 0.7659], ["O", "2a", 0.2784, 0.7929, 0.6962], ["O", "2a", 0.3196, 0.0484, 0.94], ["O", "2a", 0.4312, 0.5451, 0.773], ["N", "2a", 0.2384, 0.5647, 0.8234], ["S", "2a", 0.0401, 0.5139, 0.9187], ["Br", "2a", 0.0728, 0.5672, 0.2259]], "relaxed_in": "r²SCAN+rVV10", "starting_structure": "a measured one from the Crystallography Open Database"}, "values": {"electron_mass_mₑ": 4.7, "electron_masses_by_direction_mₑ": {"along b": 2.4, "along c": 4.6, "normal to the bc plane": "over 50"}, "electron_density_of_states_mass_mₑ": 6.6, "effective_density_of_conduction_states_at_300_K_per_cm3": 4.3e+20, "conduction_bottom_at": "near k = (0.01, 0.35, −0.49)", "distance_to_the_next_conduction_band_eV": 0.0, "hole_mass_mₑ": 5.8, "hole_masses_by_direction_mₑ": {"along b": 2.0, "along [10−1]": "over 50", "at 11° from [101]": "over 50"}, "hole_density_of_states_mass_mₑ": 5.9, "effective_density_of_valence_states_at_300_K_per_cm3": 3.6e+20, "valence_top_at": "zone-boundary point k = (0.5, 0, 0)", "distance_to_the_next_valence_band_eV": 0.15}, "ground_state": {"method": "r²SCAN+rVV10", "program": "dft", "energy_above_hull_meV_per_atom": 194, "magnetic_order": "none"}, "notes_on_the_results": {"notes": ["Electrons, whose edge lies at a point near k = (0.01, 0.35, −0.49): 2.38 mₑ along b, 4.58 along c and 200 normal to the bc plane, with a harmonic mean of 4.66. Their density-of-states mass, with all bands and valleys, is 6.63 mₑ. At the edge's own wavevector, the next band lies 0.13 eV higher. Among the states within 0.1 eV of the edge, that vertical distance falls to zero.", "Holes, whose edge lies at the zone-boundary point k = (0.5, 0, 0): 2.00 mₑ along b, 110 along [10−1] and 180 at 11° from [101], with a harmonic mean of 5.83. Their density-of-states mass, with all bands and valleys, is 5.94 mₑ. At the edge's own wavevector, the next band lies 0.21 eV lower. Among the states within 0.1 eV of the edge, that vertical distance falls to about 0.15 eV.", "The remaining notes are on the crystal's structure and ground state.", "Its volume ends 7% smaller than in the measured structure from which it began. The calculation leaves out thermal and zero-point expansion."], "on_the_method": {"known_error": "We have no test on crystals of molecules or on bands as narrow as its electrons' and holes', whose masses depend strongly on the functional, and whose real carriers often hop as small polarons."}}, "run_times": {"this_property": ["r²SCAN+rVV10 single point with band energies, 7 runs (80 atoms, 12 k-points): from 10 s (bands at 1 k-point) to 5.0 min (bands at 320 k-points) on 16 vCPUs, summing to 14 min.", "BoltzTraP2, band interpolation and Boltzmann transport (80 atoms, 7 bands, 303 irreducible k-points): 11 s on 4 vCPUs (AMD EPYC).", "Together these used 3.6 vCPU-hours."]}}